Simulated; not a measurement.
{"subject": "A step of wet etching: the Zr–O bond of Zr(OH)₃–OZr(OH)₃, attacked in water by H₃O⁺ (hydrolysis), with no further water molecules", "context": "The cluster is a free molecule that stands for one site of ZrO₂, with no lattice to hold it. A metal starts with at most four neighbours here, fewer than it has in many solids, and so may react far more easily than its film. Its levels include its uptake of water, which is taken to be fast, so they aren't like for like with a nonmetal's. It can take up only the case's own few waters, which it shares with any second metal, so it may still have too few. The etchant is met in acid baths. Clusters and etchants are crossed systematically, so this needn't be a workable etch, and one step's rate isn't a film's etch rate.", "cluster_smiles": "[OH][Zr]([OH])([OH])[O:2][Zr:1]([OH])([OH])[OH]", "etchant_smiles": "[OH3+:3]", "numbered_atoms": "1 is the centre, 2 leaves it, and 3 or an atom like it attacks. Protons on N, O, S and halogens are free to move, so the names are of the starting forms.", "total_charge": 1, "method": {"search": "A learned potential (OrbMol-v2), with a correction for the solvent that we fitted to DFT, searched at random for the complexes, intermediates and saddles, with protons passing directly or by way of the other molecules. It kept only paths on which the named etchant breaks the named bond, though a water may bind the centre too, and which leave the cluster's other bonds whole. So an attack by another of the molecules, on another bond or on a capping group may be faster. It also left out structures with a further bridge to a metal, which can be much lower. Most of that search ran on a quicker network that we taught to copy the potential, which then refined the lowest. A second search tried more of the waters on each metal, and other ways of sharing them and their protons, at the minima and saddles of the likelier paths, and a third did so again at those that then seemed to decide the barrier. DFT converged those that seemed clearly lower, and ωB97M-V chose among them. B3LYP-D4 binds each of a metal's ligands about 10 kJ/mol more weakly than ωB97M-V. That, and its liking for H₃O⁺, were then allowed for in choosing those forms, the paths and the side wells. All structures are closed shells, so no path by way of radicals, or of the solid's own electrons and holes, was searched.", "structures_and_vibrations": "B3LYP-D4 in PySCF, in a C-PCM continuum of water with SMD's radii (but at least 2 Å for metals), then converged the lowest candidates, followed each saddle downhill to both its ends by relaxations in short steps, and gave the vibrations, by differences of its forces. Its basis is def2-SVP on H to F, and def2-TZVP on heavier atoms without the main groups' f functions, with diffuse functions on N, chalcogens and halogens. Every structure, vibration and energy here is from DFT or beyond. ", "energies": "Final energies are single points by PySCF, in the def2-TZVPD basis with density fitting, in SMD's continuum of water at 25 °C, with SMD18's radii for Br and I and at least 2 Å for each metal. Elements past Kr have def2's scalar-relativistic core potentials, and there is no other relativity, no spin–orbit coupling and no counterpoise correction. The second continuum is C-PCM, with 1.2 times the van der Waals radii (1.32 Å for H, and at least 2.4 Å for metals) and no surface tensions. The values in a vacuum are on the same structures. There most ions with two or more negative charges don't bind their last electrons, which only the basis holds in. CCSD(T) is a composite estimate of its basis limit in a vacuum, with ωB97M-V's solvation energy added: Hartree–Fock in quadruple zeta, MP2's correlation extrapolated from triple and quadruple zeta (both by PySCF), and Psi4's DLPNO-CCSD(T) less its local MP2 in triple zeta, with its normal cut-offs, but for a tight one on pairs and looser ones on triples. The bases are jun-cc-pV(n+d)Z for H, B to F and Al to Cl, cc-pwCVnZ for the d block, and aug-cc-pwCVnZ less its highest diffuse shell for the heavier p block, with core potentials from Cu on. The d block's outer cores and the heavier p block's d shells are correlated, and other cores are frozen. On 14 small reactions of ours, the local approximation was 0.014 eV (0.6% of their mean size) from canonical CCSD(T) on average, and at most 0.04 eV (3%), and bound every complex a little too weakly.", "charges_and_bond_orders": "Charges, Wiberg's bond orders (both in intrinsic atomic orbitals) and frontier levels are ωB97M-V's in SMD. Atoms are numbered by their lines in that point's own structure, and angles are in degrees.", "free_energies": "A free energy adds to each method's energy the zero-point and thermal terms of a rigid rotor and harmonic oscillator, with Grimme's free-rotor entropy for soft modes, at 1 mol/L. Each state is the lowest arrangement that was found for it, with no symmetry number or entropy of conformers, so values are for one bond. Changes of conformer and of hydrogen bonds, the moves of protons away from an intermediate's centre or within the reactants' and products' complexes, and a metal's uptake of water are all taken to be fast.", "barriers_and_rates": "The barrier is the largest rise in free energy along the path, from the separate reactants, their complex, or any intermediate that is reached before that rise's top. B3LYP-D4, with estimated thermal terms, judges which minima off the path are so reached. But where such a minimum seemed deep enough to raise the barrier, and its way in lay within about 30 kJ/mol of that top, ωB97M-V at 25 °C settles it for all methods. Every method's barrier is along the path that is lowest by ωB97M-V, which needn't be its own lowest. Rates are Eyring's, with no tunnelling or recrossing. The continuum is that of pure water at 25 °C at every temperature, which is a rough stand-in for a hot or concentrated bath, and its own entropy is counted in the energy. Bringing molecules together costs a gas's entropy here, so a barrier from the separate reactants probably grows too fast with temperature, by roughly 15 kJ/mol in 100 K, and these rates give no reliable activation energy."}, "known_errors": "These calculations missed their check against measurements, in every method. On 31 measured rates of molecules in water, ωB97M-V's barriers are 13 kJ/mol (17%) off on average, which is over a hundredfold in rate. It orders 49 of 53 clearly different pairs of molecules' rates rightly, but its differences are about as far off as the measured ones are large. Against 19 etch rates of Si, Ge and their compounds, each taken as one site's barrier, it's 27 kJ/mol (30%) off, and orders only 16 of 21 clear pairs rightly, so it doesn't predict selectivities. Its 22 activation energies are 30 kJ/mol (51%) too low on average. No molecule tested an oxidation, fluoride's attack on Si, or any bond of Si or Ge but Si–O, and nothing tested HfO₂, ZrO₂, a low-k film or any III–V compound but AlN. For metals, ωB97M-V's barriers are 15 kJ/mol (29%) too low on average for eight exchanges on dissolved Al and Ga. Against nine etch rates of metals' oxides they are 44 (54%) too low, and order only 8 of 14 clear pairs rightly. The continuum alone hydrates a small ion too weakly, so with few waters the separate reactants lie too high, by tens of kJ/mol where there are none, and the levels above them are too low. The barrier can still be much higher, with so little water to carry a proton or hydrate the group that leaves. Water's own path also runs in such a bath, so a barrier above water's doesn't mean that this etchant slows the step. In our own tests, three new searches in place of the one, with an earlier and less thorough way of following them up, moved 102 barriers by 4 kJ/mol (6%) on average, 13 of them by over 10, and by at most 26. Converging and vibrating the structures again in a triple-zeta basis on every atom moved 21 smaller cases' barriers by 1.2 kJ/mol (1.4%) on average, and by at most 4. The forces leave out the grid's response. Adding it, on a finer grid, moved 34 structures' free energies by 0.3 kJ/mol on average (0.4% of a typical barrier), and by at most 3.", "separate_reactants": {"about": "The zero of every level is the cluster alone at 1 mol/L, and the etchant together with its waters at 1 mol/L, each in the continuum. Its metal has taken up no more water there, so the other levels include any that it then binds.", "cluster": {"centre": "Zr6", "centre's_charge": 1.84, "centre's_neighbours": [{"atoms": "Zr6–O5", "group": "O(Zr), which leaves", "length_ang": 1.965, "bond_order": 0.93, "charge": -0.84, "hydrogen_bonds_accepted": 0}, {"atoms": "Zr6–O7", "group": "OH", "length_ang": 2.01, "bond_order": 0.8, "charge": -0.86, "hydrogen_bonds_accepted": 1, "angle_from_the_leaving_atom": 103}, {"atoms": "Zr6–O8", "group": "OH", "length_ang": 1.994, "bond_order": 0.86, "charge": -0.87, "hydrogen_bonds_accepted": 0, "angle_from_the_leaving_atom": 111}, {"atoms": "Zr6–O9", "group": "OH", "length_ang": 1.986, "bond_order": 0.89, "charge": -0.86, "hydrogen_bonds_accepted": 0, "angle_from_the_leaving_atom": 114}], "highest_filled_eV": -10.892, "lowest_empty_eV": 0.507}, "etchant_with_its_waters": {"molecules": "H₃O⁺", "highest_filled_eV": -15.674}}, "mechanism": "hydrolysis, in which the metal's uptake of water isn't counted as a step of its own", "lowest_path_found": [{"point": "the reactants' complex", "molecules": "Zr₂H₉O₈⁺", "free_energy_at_25_C_kJ_per_mol": {"ωB97M-V": -90.1, "PBE0-D3(BJ)": -89.6, "r²SCAN-D4": -89.0, "LC-ωPBE-D3(BJ)": -91.9, "ωB97M-V in C-PCM": -110.3}, "energy_without_thermal_terms_by_ωB97M-V_kJ_per_mol": -135.0, "centre": "Zr6", "centre's_charge": 1.83, "centre's_neighbours": [{"atoms": "Zr6–O5", "group": "O(Zr), which leaves", "length_ang": 1.969, "bond_order": 0.9, "charge": -0.82, "hydrogen_bonds_accepted": 0}, {"atoms": "Zr6–O7", "group": "OH₂", "length_ang": 2.27, "bond_order": 0.34, "charge": -0.69, "hydrogen_bonds_accepted": 0, "angle_from_the_leaving_atom": 84}, {"atoms": "Zr6–O8", "group": "OH", "length_ang": 1.98, "bond_order": 0.91, "charge": -0.84, "hydrogen_bonds_accepted": 0, "angle_from_the_leaving_atom": 127}, {"atoms": "Zr6–O9", "group": "OH", "length_ang": 1.978, "bond_order": 0.92, "charge": -0.84, "hydrogen_bonds_accepted": 0, "angle_from_the_leaving_atom": 122}, {"atoms": "Zr6–O10", "group": "OH₂", "length_ang": 2.219, "bond_order": 0.41, "charge": -0.7, "hydrogen_bonds_accepted": 0, "angle_from_the_leaving_atom": 88}]}, {"point": "saddle 1", "what": "Between the two ends of its descents, Zr6–O5 breaks.", "unstable_mode_per_cm": "92i", "that_mode_mostly_changes": ["O5–Zr6"], "free_energy_at_25_C_kJ_per_mol": {"ωB97M-V": -29.0, "PBE0-D3(BJ)": -34.0, "r²SCAN-D4": -30.6, "LC-ωPBE-D3(BJ)": -34.2, "ωB97M-V in C-PCM": -16.0}, "energy_without_thermal_terms_by_ωB97M-V_kJ_per_mol": -67.6, "centre": "Zr6", "centre's_charge": 1.89, "centre's_neighbours": [{"atoms": "Zr6–O5", "group": "OH(Zr), which leaves", "length_ang": 3.348, "bond_order": 0.04, "charge": -0.82, "hydrogen_bonds_accepted": 0}, {"atoms": "Zr6–O7", "group": "OH₂", "length_ang": 2.157, "bond_order": 0.46, "charge": -0.71, "hydrogen_bonds_accepted": 0, "angle_from_the_leaving_atom": 73}, {"atoms": "Zr6–O8", "group": "OH", "length_ang": 1.963, "bond_order": 0.94, "charge": -0.83, "hydrogen_bonds_accepted": 0, "angle_from_the_leaving_atom": 70}, {"atoms": "Zr6–O9", "group": "OH", "length_ang": 1.943, "bond_order": 1.01, "charge": -0.82, "hydrogen_bonds_accepted": 0, "angle_from_the_leaving_atom": 80}, {"atoms": "Zr6–O10", "group": "OH", "length_ang": 1.961, "bond_order": 0.98, "charge": -0.81, "hydrogen_bonds_accepted": 0, "angle_from_the_leaving_atom": 176}]}, {"point": "the products' complex", "molecules": "ZrH₄O₄ + ZrH₅O₄⁺", "free_energy_at_25_C_kJ_per_mol": {"ωB97M-V": -30.1, "PBE0-D3(BJ)": -39.8, "r²SCAN-D4": -33.8, "LC-ωPBE-D3(BJ)": -36.3, "ωB97M-V in C-PCM": -12.1}, "energy_without_thermal_terms_by_ωB97M-V_kJ_per_mol": -72.2, "centre": "Zr6", "centre's_charge": 1.92, "centre's_neighbours": [{"atoms": "Zr6–O5", "group": "OH(Zr), which leaves", "length_ang": 3.861, "bond_order": 0, "charge": -0.82, "hydrogen_bonds_accepted": 1}, {"atoms": "Zr6–O7", "group": "OH₂", "length_ang": 2.142, "bond_order": 0.49, "charge": -0.71, "hydrogen_bonds_accepted": 0}, {"atoms": "Zr6–O8", "group": "OH", "length_ang": 1.98, "bond_order": 0.88, "charge": -0.81, "hydrogen_bonds_accepted": 1}, {"atoms": "Zr6–O9", "group": "OH", "length_ang": 1.937, "bond_order": 1.02, "charge": -0.83, "hydrogen_bonds_accepted": 0}, {"atoms": "Zr6–O10", "group": "OH", "length_ang": 1.955, "bond_order": 1.0, "charge": -0.8, "hydrogen_bonds_accepted": 0}]}], "barrier": {"at_25_C_kJ_per_mol": {"ωB97M-V": 61.1, "PBE0-D3(BJ)": 55.6, "r²SCAN-D4": 58.4, "LC-ωPBE-D3(BJ)": 57.7, "ωB97M-V in C-PCM": 98.2}, "range_over_the_methods_kJ_per_mol": 42.6, "that_range_as_percent_of_ωB97M-V's_barrier": 70, "by_ωB97M-V_it_runs": "from the reactants' complex to saddle 1", "its_parts_by_ωB97M-V_kJ_per_mol": {"energy_in_a_vacuum": 101.4, "the_continuum": -34.1, "zero_point_energy": -7.7, "thermal_enthalpy": -2.0, "minus_T_times_entropy": 3.4}, "the_same_rise_by_the_structures'_B3LYP-D4_kJ_per_mol": 56.8}, "rates": [{"celsius": 25, "barrier_by_ωB97M-V_kJ_per_mol": 61.1, "log10_of_the_rate_per_second_with_1_mol_per_L_of_etchant": {"ωB97M-V": 2.1, "PBE0-D3(BJ)": 3.1, "r²SCAN-D4": 2.6, "LC-ωPBE-D3(BJ)": 2.7, "ωB97M-V in C-PCM": -4.4}}, {"celsius": 80, "barrier_by_ωB97M-V_kJ_per_mol": 61.7, "log10_of_the_rate_per_second_with_1_mol_per_L_of_etchant": {"ωB97M-V": 3.7, "PBE0-D3(BJ)": 4.6, "r²SCAN-D4": 4.1, "LC-ωPBE-D3(BJ)": 4.2, "ωB97M-V in C-PCM": -1.8}}, {"celsius": 160, "barrier_by_ωB97M-V_kJ_per_mol": 62.7, "log10_of_the_rate_per_second_with_1_mol_per_L_of_etchant": {"ωB97M-V": 5.4, "PBE0-D3(BJ)": 6.1, "r²SCAN-D4": 5.7, "LC-ωPBE-D3(BJ)": 5.8, "ωB97M-V in C-PCM": 0.8}}], "net_reaction": {"about": "That bond's reaction with the neutral reagent, between separate molecules in the continuum with no explicit water, each at 1 mol/L but for water, which is pure. Against eight measured equilibria, ωB97M-V's net reactions are 28 kJ/mol (109%) too favourable for the four in which HF replaces a borate's OH, and 6 (47%) off on average for the rest.", "smiles": "O + [OH][Zr]([OH])([OH])[O][Zr]([OH])([OH])[OH] >> [OH][Zr]([OH])([OH])[OH] + [OH][Zr]([OH])([OH])[OH]", "free_energy_at_25_C_kJ_per_mol": {"ωB97M-V": 3.5, "PBE0-D3(BJ)": 7.0, "r²SCAN-D4": 6.9, "LC-ωPBE-D3(BJ)": 4.0, "CCSD(T)": 14.0, "ωB97M-V in C-PCM": -0.5}, "energy_without_thermal_terms_by_ωB97M-V_kJ_per_mol": 39.0}, "starts_in_the_search": 9753, "series": ["M(OH)₃–OM(OH)₃, in which what changes is the element M", "Zr(OH)₃–OZr(OH)₃ with each etchant"], "structures_ang": {"the separate cluster": ["O -2.193 0.197 0.410", "Zr -0.830 1.626 0.613", "O -0.705 2.315 2.484", "O -1.152 3.175 -0.607", "O 0.803 0.642 0.095", "Zr 1.154 -1.198 -0.498", "O -0.678 -2.026 -0.481", "O 2.355 -2.143 0.782", "O 2.017 -1.304 -2.283", "H -1.859 -0.671 0.086", "H -0.730 1.782 3.292", "H -1.416 3.128 -1.537", "H -1.011 -2.685 -1.108", "H 2.250 -2.194 1.743", "H 1.997 -0.644 -2.992"], "the reactants' complex": ["O -2.117 2.641 -1.509", "Zr -1.861 1.007 -0.433", "O -3.334 -0.309 -0.690", "O -1.672 1.398 1.549", "O -0.155 0.102 -0.771", "Zr 1.344 -0.735 0.193", "O 1.675 -1.864 -1.750", "O 1.340 -2.489 1.113", "O 3.151 0.068 0.199", "O 0.651 0.323 2.016", "H -1.535 3.105 -2.128", "H -4.151 -0.165 -1.189", "H -1.879 2.249 1.965", "H 2.438 -2.461 -1.835", "H 0.591 -3.097 1.202", "H 3.403 0.910 -0.210", "H -0.256 0.773 1.975", "H 0.764 -0.070 2.896", "H 1.601 -1.386 -2.593"], "saddle 1": ["O -0.243 2.229 -3.304", "Zr -0.302 1.277 -1.585", "O 0.888 2.112 -0.171", "O -2.141 1.154 -0.829", "O 0.395 -0.560 -1.705", "Zr 0.130 -1.327 1.543", "O 1.604 0.240 1.387", "O 0.588 -2.924 0.496", "O -1.658 -0.654 1.193", "O 0.084 -1.855 3.431", "H 0.057 1.966 -4.187", "H 1.480 2.866 -0.317", "H -2.988 1.315 -1.270", "H 2.117 0.525 2.162", "H 0.139 -3.327 -0.261", "H -1.981 -0.057 0.476", "H 0.504 -2.632 3.831", "H -0.065 -1.412 -1.687", "H 1.392 1.063 0.798"], "the products' complex": ["O 0.154 0.047 -2.237", "Zr -1.225 -1.032 -1.359", "O -2.389 0.229 -0.327", "O -2.225 -2.140 -2.642", "O -0.260 -2.140 0.049", "Zr 1.146 1.255 1.235", "O 1.462 -0.860 1.363", "O 1.639 1.738 -0.621", "O -0.766 1.503 1.422", "O 2.146 2.270 2.574", "H 0.732 0.698 -1.773", "H -3.350 0.336 -0.377", "H -2.103 -2.247 -3.597", "H 1.749 -1.301 2.180", "H 2.377 2.284 -0.932", "H -1.452 1.123 0.812", "H -0.227 -3.108 0.064", "H 1.818 2.813 3.308", "H 0.777 -1.467 0.860"]}, "run_times": ["search by a learned potential (OrbMol-v2) plus a model of solvation, 4 runs (15 to 19 atoms): 187 to 971 s each on 16 vCPUs (AMD EPYC).", "convergence of saddles, with the descents to their ends, by B3LYP-D4 in C-PCM water, in PySCF (19 atoms): 564 s on 8 vCPUs (AMD EPYC).", "relaxation of the lowest candidates by B3LYP-D4 in C-PCM water, in PySCF, 3 runs (15 to 19 atoms): 233 to 589 s each on 8 vCPUs (AMD EPYC, Intel Xeon).", "vibrations by B3LYP-D4 in C-PCM water, in PySCF, 4 runs (15 to 19 atoms): 340 to 521 s each on 16 vCPUs (AMD EPYC).", "def2-TZVPD single points in PySCF, in four functionals in SMD water, and in ωB97M-V also in C-PCM and a vacuum, 7 runs (3 to 19 atoms): 18 to 888 s each on 4 vCPUs (AMD EPYC).", "search by a learned potential (OrbMol-v2) plus a model of solvation, 3 runs (3 to 9 atoms): 10 to 228 s each on 4 vCPUs (AMD EPYC).", "relaxation of the lowest candidates by B3LYP-D4 in C-PCM water, in PySCF, 3 runs (3 to 9 atoms): 15 to 136 s each on 4 vCPUs (AMD EPYC).", "vibrations by B3LYP-D4 in C-PCM water, in PySCF, 3 runs (3 to 9 atoms): 7 to 128 s each on 4 vCPUs (AMD EPYC, Intel Xeon)."]}